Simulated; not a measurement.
{"material": "amorphous SiO₂/largely crystalline HfO₂ with an oxide layer of 75% Ta and 25% Lu", "family": "dipole layers between amorphous silica and largely crystalline hafnia", "design": {"dopant": "Lu", "codopant": "Ta", "share": 75}, "added_cations_1e14_per_cm2": {"Lu": 1.81, "Ta": 5.44}, "method": "Learned potentials made this structure. NEP89 quenched the two films, and PET-MAD relaxed them, and then, with every mass set to 25 u, melted the middle of the stack at 5000 K, held it at 3200 K for 4.5 ps, cooled it to 1400 K in 9 ps and then to 100 K, and relaxed it. r²SCAN at 500 eV (PAW, Γ point, dipole correction) then relaxed it for up to 12 steps, towards 0.12 eV/Å. Atoms tagged 0 stayed where the potentials put them, and those tagged 2 moved as one body. The undoped stacks' and crystalline oxides' values were calculated beforehand in the DFT code, with the same PAW files. A threshold shift is the vacuum step of a blank, which is the same stack with a layer of HfO₂, less this stack's.", "check_against_measurements": "This method missed its check: for six elements, differences between mean shifts were 0.32 V off, where 0.25 was allowed and predicting no change gives 0.44. That supports a large change's direction, and not its size. The other quantities are unchecked. No measured shift was compared for Lu.", "limits": "There is no silicon channel, gate metal or fixed charge, and the layer was put at the interface by hand. The potentials have no explicit long-range electrostatics. PET-MAD's energies favour large dipoles more than r²SCAN's do, so it probably exaggerates differences between layers. The slab's free faces can set its gap. The melt's height is fixed by an assumed volume for each oxide, which the added thickness mostly repeats.", "note": "This is one small glass. Its step scatters from glass to glass by 0.6 to 1.2 V, depending on the layer, so only the mean of many is a prediction. A state's shares are as the DFT code divides it among the atoms, and another division would give other shares.", "zero_of_the_shifts": "The blank only adds HfO₂ to HfO₂, which should shift nothing, yet its vacuum step lies 0.26 ± 0.05 V from that of the stack with no layer, for an unknown cause. So the zero of these shifts is unsure by about that much, and those from the blank were mostly more negative than the measured ones.", "threshold_shift_of_all_cells_V": {"mean": 0.035, "standard_error": 0.078, "cells": 127, "mean_from_the_stack_with_no_layer": 0.296}, "r2SCAN": {"vacuum_step_hafnia_less_silica_eV": -1.317, "slab_gap_eV": 3.848, "highest_filled_state_shares": {"O": 0.89, "Si": 0.02, "Hf": 0.03, "Ta": 0.0, "Lu": 0.05}, "lowest_empty_state_shares": {"O": 0.35, "Si": 0.0, "Hf": 0.06, "Ta": 0.58, "Lu": 0.01}, "threshold_shift_V": 0.31, "largest_force_left_eV_per_angstrom": 0.105, "dopants": {"Lu": {"effective_coordination_number": 5.26, "oxygen_bond_angstrom": 2.199, "share_of_its_oxygens_on_Si": 0.25, "share_of_its_oxygens_on_Hf": 0.5}, "Ta": {"effective_coordination_number": 4.84, "oxygen_bond_angstrom": 1.915, "share_of_its_oxygens_on_Si": 0.08, "share_of_its_oxygens_on_Hf": 0.68}}, "Si_O_Si_bridges": 45, "oxygens_on_one_Si": 6, "O_O_bonds": 0}, "structure_from_the_learned_potentials": {"cell_angstrom": [10.5, 10.5, 30.0], "elements": "O Si O Si O O O O O O Si O Si O O O O Si O Si O O O Si O O Si O O O O Si Si Si O O Si O Si O O O O O O O Si Si Si O Si O Si Si O Si O O O O Si O Si Si O O O O O O Si O O Hf O O Hf Hf Hf Hf O Hf O O Hf O Hf Hf Hf Hf O Hf O O O Hf O O Hf Hf O O O O O O O O O O O Hf Hf O O O O O Hf O Hf Hf O Hf Hf O O O Hf O O O O O O O Hf O O O O O O O O O Ta O O O O Ta Ta Lu O O Lu O O O O O O Ta Ta O O Ta O O", "tags": "01110011101001001010010001100110000011100011000111010000011110111111101121121222211212222111122112211222212212121121222121121112222112111112121111111111111111111111111111", "positions_angstrom": [[3.092, 1.121, 7.812], [0.634, 9.541, 10.498], [5.41, 6.219, 9.814], [5.897, 9.081, 11.262], [2.183, 6.984, 6.021], [3.866, 6.94, 8.061], [1.828, 2.121, 9.922], [10.142, 8.47, 9.814], [2.926, 0.795, 11.97], [9.058, 6.115, 8.73], [2.957, 9.696, 12.206], [5.565, 9.463, 7.654], [1.804, 0.98, 8.777], [10.318, 6.218, 10.945], [3.583, 2.873, 5.998], [0.832, 9.074, 6.659], [1.884, 3.592, 14.965], [8.568, 6.41, 7.22], [1.82, 10.028, 9.499], [7.041, 9.083, 8.215], [3.903, 4.361, 8.295], [10.123, 8.88, 15.875], [1.005, 6.893, 8.332], [4.42, 4.039, 6.781], [9.868, 6.897, 6.33], [6.271, 7.858, 12.241], [7.096, 1.312, 12.33], [9.535, 0.22, 5.651], [8.294, 2.97, 8.28], [0.719, 2.218, 12.313], [4.25, 9.146, 11.368], [8.001, 0.454, 6.184], [0.483, 0.132, 6.386], [3.167, 1.306, 6.207], [6.786, 10.088, 5.446], [8.024, 4.979, 6.597], [3.596, 4.869, 11.805], [6.886, 4.24, 9.79], [9.205, 6.119, 12.167], [7.524, 7.674, 7.462], [7.779, 2.079, 6.005], [0.487, 0.898, 7.833], [6.71, 8.985, 9.832], [7.724, 5.76, 11.535], [7.997, 10.326, 7.713], [5.934, 3.531, 6.987], [3.774, 6.914, 6.417], [7.877, 2.993, 9.868], [2.146, 2.131, 11.525], [1.537, 9.016, 11.763], [7.532, 3.424, 6.929], [5.221, 4.792, 11.87], [3.947, 5.738, 9.168], [5.308, 9.598, 6.057], [4.627, 8.132, 5.705], [0.841, 7.464, 6.808], [4.285, 0.281, 5.639], [6.418, 1.657, 13.823], [6.462, 10.365, 12.061], [10.188, 0.302, 10.862], [9.858, 1.702, 11.609], [4.343, 5.45, 5.953], [10.298, 6.875, 9.475], [6.344, 5.344, 10.823], [6.944, 2.03, 10.869], [8.053, 3.32, 18.824], [3.078, 3.354, 11.903], [2.994, 5.552, 10.445], [8.686, 1.382, 12.682], [1.712, 0.873, 5.574], [7.304, 7.718, 13.5], [9.79, 5.077, 13.194], [3.758, 3.19, 22.547], [6.374, 3.542, 15.721], [5.139, 1.52, 20.51], [8.959, 8.437, 24.502], [3.747, 6.753, 20.529], [10.256, 3.186, 24.13], [2.344, 8.438, 23.029], [5.008, 3.186, 24.132], [6.479, 10.186, 22.74], [6.624, 1.588, 19.094], [8.483, 0.677, 15.908], [9.008, 6.685, 22.544], [9.472, 0.021, 20.398], [8.958, 1.439, 24.502], [10.256, 6.685, 24.13], [10.257, 10.185, 24.131], [7.593, 1.436, 23.026], [6.497, 8.281, 19.217], [5.905, 10.19, 19.048], [3.644, 2.968, 20.361], [5.635, 7.728, 17.443], [9.008, 10.185, 22.544], [3.71, 8.439, 24.505], [6.607, 0.3, 15.3], [7.181, 8.994, 14.572], [3.709, 4.943, 24.506], [2.343, 4.939, 23.03], [4.301, 6.226, 17.451], [6.237, 1.836, 16.82], [0.9, 4.936, 24.552], [3.709, 1.439, 24.504], [8.959, 4.938, 24.503], [1.231, 6.688, 22.741], [2.955, 4.892, 20.846], [9.009, 3.186, 22.544], [6.152, 8.435, 24.55], [7.912, 8.399, 20.742], [6.481, 3.186, 22.741], [2.686, 1.332, 20.986], [5.007, 10.185, 24.131], [4.133, 10.261, 20.432], [2.964, 9.527, 13.864], [6.152, 1.436, 24.553], [5.066, 8.385, 20.637], [1.23, 3.186, 22.743], [1.23, 10.188, 22.742], [7.594, 4.936, 23.026], [8.158, 3.692, 15.24], [2.343, 1.438, 23.03], [9.427, 6.914, 20.295], [3.072, 10.037, 18.809], [7.593, 8.437, 23.027], [1.619, 8.733, 19.04], [10.486, 8.648, 20.463], [6.257, 5.085, 17.111], [3.758, 10.187, 22.546], [5.007, 6.685, 24.13], [6.479, 6.686, 22.739], [3.759, 6.689, 22.546], [7.981, 8.762, 17.555], [7.849, 1.509, 20.875], [0.901, 8.436, 24.554], [8.398, 0.514, 18.707], [10.465, 1.678, 20.476], [9.335, 3.282, 20.497], [5.459, 3.516, 19.244], [7.581, 4.822, 20.903], [0.901, 1.436, 24.554], [2.922, 7.015, 18.691], [6.152, 4.935, 24.552], [0.336, 3.334, 17.087], [8.832, 7.572, 12.888], [2.272, 1.05, 16.129], [6.916, 6.458, 14.408], [2.059, 2.9, 16.887], [2.685, 2.665, 18.638], [1.359, 6.074, 15.426], [7.924, 6.503, 18.847], [0.219, 7.21, 18.354], [9.239, 10.064, 17.173], [2.992, 9.889, 15.72], [7.346, 6.977, 16.343], [3.243, 4.518, 16.916], [2.997, 5.694, 13.042], [10.127, 4.372, 15.086], [9.327, 2.854, 10.591], [5.369, 6.128, 19.462], [9.358, 6.18, 16.173], [10.187, 5.065, 20.406], [3.945, 6.666, 15.584], [2.063, 8.585, 16.727], [3.154, 5.086, 14.832], [6.863, 4.819, 19.159], [4.79, 10.096, 15.934], [2.536, 8.417, 20.889], [0.359, 7.246, 16.467], [4.725, 4.064, 14.685], [0.217, 10.155, 18.419]]}, "structure_after_r2SCAN": {"cell_angstrom": [10.5, 10.5, 30.0], "elements": "O Si O Si O O O O O O Si O Si O O O O Si O Si O O O Si O O Si O O O O Si Si Si O O Si O Si O O O O O O O Si Si Si O Si O Si Si O Si O O O O Si O Si Si O O O O O O Si O O Hf O O Hf Hf Hf Hf O Hf O O Hf O Hf Hf Hf Hf O Hf O O O Hf O O Hf Hf O O O O O O O O O O O Hf Hf O O O O O Hf O Hf Hf O Hf Hf O O O Hf O O O O O O O Hf O O O O O O O O O Ta O O O O Ta Ta Lu O O Lu O O O O O O Ta Ta O O Ta O O", "tags": "01110011101001001010010001100110000011100011000111010000011110111111101121121222211212222111122112211222212212121121222121121112222112111112121111111111111111111111111111", "positions_angstrom": [[3.092, 1.121, 7.812], [0.697, 9.5, 10.502], [5.445, 6.183, 9.777], [5.959, 9.029, 11.262], [2.183, 6.984, 6.021], [3.866, 6.94, 8.061], [1.835, 2.102, 9.933], [10.173, 8.429, 9.864], [2.958, 0.753, 11.97], [9.058, 6.115, 8.73], [3.032, 9.652, 12.197], [5.565, 9.463, 7.654], [1.804, 0.98, 8.777], [10.403, 6.103, 10.887], [3.583, 2.873, 5.998], [0.832, 9.074, 6.659], [2.132, 3.402, 14.871], [8.568, 6.41, 7.22], [1.846, 10.011, 9.473], [7.041, 9.083, 8.215], [3.903, 4.361, 8.295], [10.332, 8.662, 15.728], [1.005, 6.893, 8.332], [4.42, 4.039, 6.781], [9.868, 6.897, 6.33], [6.351, 7.766, 12.181], [7.171, 1.237, 12.323], [9.535, 0.22, 5.651], [8.294, 2.97, 8.28], [0.761, 2.204, 12.32], [4.322, 9.118, 11.347], [8.001, 0.454, 6.184], [0.483, 0.132, 6.386], [3.167, 1.306, 6.207], [6.786, 10.088, 5.446], [8.024, 4.979, 6.597], [3.634, 4.836, 11.766], [6.848, 4.133, 9.788], [9.29, 5.988, 12.1], [7.524, 7.674, 7.462], [7.779, 2.079, 6.005], [0.487, 0.898, 7.833], [6.753, 8.983, 9.827], [7.798, 5.639, 11.473], [7.997, 10.326, 7.713], [5.934, 3.531, 6.987], [3.774, 6.914, 6.417], [7.895, 2.933, 9.865], [2.186, 2.096, 11.528], [1.614, 8.97, 11.751], [7.532, 3.424, 6.929], [5.254, 4.773, 11.83], [3.947, 5.738, 9.168], [5.308, 9.598, 6.057], [4.627, 8.132, 5.705], [0.841, 7.464, 6.808], [4.285, 0.281, 5.639], [6.537, 1.592, 13.838], [6.536, 10.28, 12.117], [10.266, 0.273, 10.861], [9.914, 1.668, 11.596], [4.343, 5.45, 5.953], [10.315, 6.846, 9.471], [6.379, 5.297, 10.783], [6.997, 1.926, 10.856], [8.38, 3.185, 18.653], [3.142, 3.313, 11.859], [3.004, 5.556, 10.443], [8.756, 1.307, 12.667], [1.712, 0.873, 5.574], [7.419, 7.577, 13.406], [9.894, 4.951, 13.121], [4.12, 3.079, 22.371], [6.622, 3.355, 15.544], [5.459, 1.374, 20.362], [9.32, 8.325, 24.325], [4.075, 6.631, 20.363], [10.617, 3.074, 23.954], [2.706, 8.327, 22.853], [5.369, 3.075, 23.955], [6.84, 10.075, 22.563], [6.933, 1.455, 18.951], [8.75, 0.513, 15.721], [9.369, 6.574, 22.368], [9.79, -0.132, 20.218], [9.32, 1.327, 24.325], [10.617, 6.574, 23.953], [10.618, 10.074, 23.954], [7.954, 1.324, 22.85], [6.811, 8.166, 19.061], [6.192, 10.066, 18.87], [3.987, 2.849, 20.201], [5.913, 7.55, 17.33], [9.369, 10.073, 22.368], [4.071, 8.327, 24.329], [6.831, 0.144, 15.24], [7.356, 8.82, 14.505], [4.07, 4.831, 24.329], [2.704, 4.828, 22.854], [4.604, 6.034, 17.327], [6.514, 1.69, 16.714], [1.261, 4.825, 24.376], [4.07, 1.328, 24.328], [9.32, 4.826, 24.326], [1.592, 6.576, 22.564], [3.289, 4.772, 20.689], [9.371, 3.075, 22.367], [6.514, 8.324, 24.373], [8.253, 8.306, 20.561], [6.842, 3.074, 22.565], [3.021, 1.205, 20.805], [5.368, 10.074, 23.954], [4.426, 10.129, 20.225], [3.131, 9.437, 13.836], [6.513, 1.324, 24.376], [5.386, 8.266, 20.464], [1.591, 3.075, 22.566], [1.592, 10.077, 22.565], [7.955, 4.824, 22.85], [8.413, 3.492, 15.112], [2.704, 1.326, 22.854], [9.749, 6.77, 20.119], [3.373, 9.87, 18.567], [7.954, 8.325, 22.85], [1.922, 8.566, 18.869], [10.822, 8.5, 20.324], [6.547, 4.915, 16.96], [4.12, 10.076, 22.37], [5.368, 6.574, 23.954], [6.841, 6.574, 22.563], [4.12, 6.578, 22.369], [8.217, 8.658, 17.382], [8.185, 1.39, 20.704], [1.262, 8.325, 24.377], [8.698, 0.372, 18.532], [10.785, 1.526, 20.293], [9.674, 3.142, 20.31], [5.79, 3.374, 19.102], [7.935, 4.709, 20.729], [1.262, 1.324, 24.378], [3.22, 6.849, 18.542], [6.513, 4.824, 24.376], [0.579, 3.15, 17.018], [8.937, 7.457, 12.777], [2.484, 0.88, 16.048], [7.079, 6.288, 14.288], [2.302, 2.727, 16.788], [3.011, 2.498, 18.5], [1.578, 5.86, 15.357], [8.219, 6.385, 18.68], [0.484, 7.022, 18.252], [9.513, 9.92, 16.998], [3.236, 9.727, 15.701], [7.616, 6.846, 16.199], [3.508, 4.342, 16.806], [3.064, 5.633, 13.027], [10.38, 4.186, 14.97], [9.351, 2.81, 10.583], [5.682, 5.954, 19.344], [9.584, 5.962, 16.087], [10.522, 4.926, 20.227], [4.169, 6.515, 15.501], [2.261, 8.38, 16.611], [3.391, 4.924, 14.758], [7.199, 4.684, 18.979], [5.039, 9.932, 15.878], [2.88, 8.324, 20.708], [0.583, 7.046, 16.362], [4.963, 3.947, 14.531], [0.494, 9.971, 18.252]]}, "run_times": ["melt and quench of 2 cells with the learned potential PET-MAD, 64 runs (170 atoms): 3,289 to 6,056 s each on 4 vCPUs (AMD EPYC, Intel Xeon).", "r²SCAN relaxation, 127 runs (170 atoms): 133 to 1,243 s each on 16 vCPUs (AMD EPYC, Intel Xeon).", "HSE06 single point, 4 runs (170 atoms): 658 to 1,104 s each on 16 vCPUs (AMD EPYC, Intel Xeon)."]}